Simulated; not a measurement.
{"formula": "UOBr3", "space_group": "P4_2/mnm", "property": "magnetic ordering temperature, exchange couplings and magnons", "method": {"name": "r²SCAN+rVV10 fit to collinear orders' energies, with a classical Monte Carlo", "program": "The DFT code and UppASD 6.0.2", "known_error": "Our tests had too few crystals with such spins to give its error."}, "notes": ["The couplings are from the energies of collinear orders, with the relaxed crystal held. 10 runs were made, in cells of up to 40 atoms. The k-meshes have 8 to 16 points.", "The Curie–Weiss temperature is much rougher than an ordering temperature, and can have the wrong sign where couplings compete.", "With the same couplings, quantum spins S would have mean-field and Curie–Weiss temperatures (S + 1)/S times as large as these classical ones.", "The remaining notes are on the crystal's structure and ground state.", "A partly filled 5f shell has several states in r²SCAN, and a calculation can end in one that is up to 0.1 eV per atom above the lowest, with another gap and another ranking of the magnetic orders.", "The ground state's moments on uranium are the spins alone, without the orbital moments that spin–orbit coupling brings. The real moments on uranium, and their order, may be quite different, or they may vanish.", "r²SCAN puts the filled 5f levels of uranium too high and the empty ones too low, so the real gap may be much wider than r²SCAN's, as it was by 1.5 to 2 eV in our tests of three dioxides.", "With spin–orbit coupling a gap in r²SCAN+rVV10 is usually too narrow, so it needn't be nearer the real one than the gap without.", "r²SCAN+rVV10 can choose the wrong magnetic order, or give one to a crystal that really has none."], "caution": "Some of these results are doubtful; see the notes after them.", "structure": {"cell": {"a": 12.056, "c": 4.09}, "sites": [["U", "4f", 0.1275, 0.1275, 0], ["O", "4g", 0.3787, 0.6213, 0], ["Br", "4g", 0.1098, 0.8902, 0], ["Br", "8i", 0.1159, 0.3463, 0]], "relaxed_in": "r²SCAN+rVV10", "starting_structure": "a guess, made by putting other elements into another crystal's structure, and relaxing or resizing it with learned potentials"}, "values": {"neel_temperature_K": null}, "ground_state": {"method": "r²SCAN+rVV10", "program": "dft", "energy_above_hull_meV_per_atom": 6, "magnetic_order": "antiferromagnetic"}, "notes_on_the_results": {"notes": ["Because of the f moments of U, none of the figures below is given as a value.", "They are fitted to E = −Σ J e·e over pairs of unit vectors, so a positive J favours parallel spins. There are 4 couplings, out to 7.0 Å, which take in those of longer bonds. The fit misses the energies by 0.00 meV per spin, where those energies span 8.4 meV per spin. The spins are U 1.0 μB, by the orders' net moments. Spin–orbit coupling is left out, and the functional describes the f moments of U badly, so what follows may be far from the truth.", "The chief couplings in meV, each with the first atom's number of such neighbours and how their spins lie: U–U −3.72 (2 at 4.09 Å, opposed), −0.91 (1 at 4.35 Å, opposed), +0.01 (2 at 5.97 Å, parallel), −0.01 (8 at 7.02 Å, half opposed).", "All of one atom's couplings add up to: U +8.37 meV. In such a sum each counts as positive where it favours this order. In the model, parallel spins lie 8.4 meV per spin above this order, with the structure held.", "In the model this order is stable against every small turn, so no spiral, canting or other order lies lower.", "In a classical Monte Carlo (UppASD) it orders at 1.6 K, against 32 K in mean field. Its couplings of over a twentieth of the strongest join the spins only into chains. The Monte Carlo's figure then rests on what little holds the order together, and on the shape of the sample that was simulated, so it isn't given as a value. Whether and where the real crystal orders would also depend on quantum fluctuations and on the anisotropy, which is left out. The Curie–Weiss temperature is −32 K for these classical spins.", "Magnons, by UppASD's linear spin-wave theory without anisotropy: their band is 17 meV wide, and long waves travel at 9.8 km/s in the fastest direction. The long waves' speed in the slowest direction couldn't be settled.", "The remaining notes are on the crystal's structure and ground state.", "The crystal's relaxation moved far from the starting structure.", "The crystal lies 6 meV per atom above another structure of this formula, one built by analogy with a form of PaOBr₃, in space group C2/m.", "The ground state's band edges weren't searched for again with spin–orbit coupling, so its gap with that may be too wide."]}, "run_times": {"this_property": ["r²SCAN+rVV10 single point, 6 runs (40 atoms, spin-polarised): from 22 s (8 k-points) to 54 s (10 k-points) on 16 vCPUs (Intel Xeon), summing to 2.9 min.", "r²SCAN+rVV10 single point, 4 runs (20 atoms, 16 k-points, spin-polarised): 53 s to 1.7 min each on 4 vCPUs (Intel Xeon), summing to 5.2 min.", "UppASD, classical Heisenberg Monte Carlo temperature scan with the model's ground state and spin waves (8 spins and 52 couplings per cell, supercells of some thousands of spins): 21 s on 16 vCPUs (Intel Xeon).", "Together these used 73 vCPU-minutes."]}}